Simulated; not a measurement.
{"formula": "TiNb2O7", "space_group": "Cm", "property": "phonon spectrum", "method": {"name": "harmonic phonons by finite displacements in r²SCAN", "program": "Our DFT code for the forces and phonopy 4.13 for the interpolation, with our own scripts for the force constants and sums", "known_error": "In our tests of r²SCAN, 11 of 136 crystals with a measured structure had an imaginary mode, and in 7 crystals whose lowest mode was at 20i to 73i cm⁻¹, VASP's lay within 9 cm⁻¹ of it."}, "notes": ["The force constants are from frozen waves at 6 distinct wavevectors, on a superlattice that is at least 7 Å across.", "The LO–TO splitting is from Born charges and ε∞ found by perturbation theory in our DFT code with r²SCAN.", "The zone's boundary is listed only where a wave doubles the cell.", "The dispersion's lines are in the reciprocal axes of the conventional cell, and run from Γ up to the wave that doubles the primitive cell. A point with * is interpolated, which is least sure for the lowest branches, and can make a real mode imaginary. At ζ = 0 the longitudinal modes have their shift for that direction. On a superlattice under 10 Å across, a low mode with * can be off by half or more, as one was in our test of HfVGe.", "A negative frequency is an imaginary one.", "Wavevectors q are in the reciprocal axes of the conventional cell.", "The remaining notes are on the crystal's structure and ground state.", "The gap in r²SCAN is typically 20 to 30% too narrow, by our tests."], "caution": "Some of these results are doubtful; see the notes after them.", "structure": {"cell": {"a": 20.539, "b": 3.77, "c": 12.015, "beta": 120.13}, "sites": [["Ti", "2a", 0, 0, 0], ["Ti", "2a", 0.0789, 0, 0.6451], ["Ti", "2a", 0.2908, 0, 0.3643], ["Nb", "2a", 0.11, 0, 0.3649], ["Nb", "2a", 0.1818, 0, 0.0055], ["Nb", "2a", 0.7069, 0, 0.6413], ["Nb", "2a", 0.8213, 0, 0.0083], ["Nb", "2a", 0.892, 0, 0.6343], ["Nb", "2a", 0.9248, 0, 0.3746], ["O", "2a", 0.0259, 0, 0.4222], ["O", "2a", 0.048, 0, 0.1972], ["O", "2a", 0.0995, 0, 0.0188], ["O", "2a", 0.1261, 0, 0.815], ["O", "2a", 0.1736, 0, 0.6023], ["O", "2a", 0.2067, 0, 0.3805], ["O", "2a", 0.2504, 0, 0.1974], ["O", "2a", 0.2936, 0, 1.003], ["O", "2a", 0.3708, 0, 0.5817], ["O", "2a", 0.4037, 0, 0.3845], ["O", "2a", 0.4991, 0, -0.0004], ["O", "2a", 0.598, 0, 0.6291], ["O", "2a", 0.6261, 0, 0.4234], ["O", "2a", 0.7103, 0, 0.0074], ["O", "2a", 0.7526, 0, 0.8136], ["O", "2a", 0.7898, 0, 0.6196], ["O", "2a", 0.8264, 0, 0.4044], ["O", "2a", 0.8776, 0, 0.1976], ["O", "2a", 0.9014, 0, 0.9899], ["O", "2a", 0.9494, 0, 0.8037], ["O", "2a", 0.9754, 0, 0.5872]], "relaxed_in": "r²SCAN", "starting_structure": "a calculated one from the Materials Project"}, "values": {"has_imaginary_modes": true, "most_imaginary_frequency_cm-1": -395, "most_imaginary_at": "q = (1, 0, 0)", "highest_frequency_cm-1": 1038, "optical_frequencies_at_gamma_cm-1": [-395, 61, 74, 86, 86, 96, 96, 108, 113, 126, 130, 131, 141, 150, 160, 160, 178, 186, 192, 198, 217, 221, 222, 224, 226, 231, 237, 240, 242, 252, 256, 257, 257, 259, 260, 261, 267, 270, 270, 275, 278, 284, 286, 288, 296, 300, 300, 305, 311, 320, 328, 333, 350, 352, 353, 373, 383, 409, 424, 425, 440, 458, 458, 462, 476, 485, 501, 505, 508, 518, 549, 556, 617, 636, 642, 666, 675, 707, 749, 791, 813, 839, 885, 924, 967, 1004, 1038], "frequencies_at_zone_boundary_cm-1": {"q = (1, 0, 0)": [-395, 55, 60, 73, 79, 79, 89, 89, 96, 113, 121, 124, 125, 138, 139, 150, 153, 156, 168, 171, 182, 194, 196, 199, 207, 210, 216, 221, 225, 227, 237, 239, 243, 252, 254, 260, 261, 262, 267, 267, 271, 277, 277, 283, 287, 290, 298, 300, 306, 309, 313, 322, 330, 338, 352, 356, 372, 378, 387, 392, 407, 425, 431, 435, 454, 458, 464, 473, 484, 494, 508, 511, 544, 549, 556, 636, 640, 642, 675, 695, 719, 749, 795, 849, 867, 923, 949, 996, 1022, 1033], "q = (0, 0, 1/2)": [-395, 46, 47, 48, 53, 66, 74, 84, 94, 105, 106, 122, 122, 130, 136, 137, 158, 160, 172, 172, 188, 198, 199, 212, 212, 218, 224, 228, 233, 238, 243, 246, 249, 256, 256, 261, 262, 262, 264, 267, 268, 271, 274, 279, 290, 292, 293, 299, 300, 304, 312, 318, 327, 336, 349, 352, 354, 374, 379, 406, 410, 424, 433, 441, 455, 458, 468, 480, 483, 503, 508, 525, 538, 549, 556, 612, 636, 642, 664, 675, 747, 748, 786, 804, 890, 932, 959, 1002, 1006, 1038], "q = (1, 0, 1/2)": [-395, 51, 59, 61, 70, 79, 92, 93, 108, 111, 121, 125, 131, 140, 143, 146, 149, 160, 161, 167, 173, 186, 199, 203, 208, 220, 221, 226, 233, 235, 240, 245, 249, 251, 251, 253, 254, 262, 266, 267, 273, 274, 278, 284, 288, 291, 292, 302, 303, 313, 316, 324, 330, 334, 350, 352, 360, 371, 383, 397, 413, 420, 425, 442, 458, 459, 469, 472, 482, 499, 507, 508, 546, 549, 556, 629, 636, 642, 675, 694, 732, 751, 806, 843, 874, 896, 962, 992, 1021, 1033], "q = (1/2, 1/2, 0)": [75, 86, 103, 106, 109, 115, 122, 127, 130, 134, 139, 145, 153, 163, 169, 173, 176, 185, 195, 201, 204, 210, 219, 221, 233, 239, 241, 247, 255, 259, 271, 276, 290, 295, 301, 307, 309, 313, 317, 321, 327, 329, 335, 339, 344, 350, 353, 358, 361, 365, 372, 373, 377, 382, 383, 393, 396, 398, 403, 407, 412, 420, 423, 428, 431, 442, 446, 463, 491, 543, 557, 572, 615, 617, 624, 647, 666, 700, 744, 760, 770, 791, 813, 863, 890, 912, 929, 946, 968, 996], "q = (1/2, 1/2, 1/2)": [83, 96, 104, 106, 108, 113, 119, 129, 130, 133, 140, 148, 149, 161, 170, 172, 175, 189, 190, 196, 201, 209, 221, 225, 233, 242, 246, 250, 252, 262, 268, 276, 286, 290, 303, 304, 306, 316, 320, 322, 325, 329, 335, 338, 344, 352, 357, 358, 362, 365, 370, 374, 376, 379, 385, 391, 393, 398, 405, 411, 414, 415, 424, 427, 432, 442, 448, 463, 491, 543, 557, 572, 615, 617, 624, 647, 664, 699, 743, 760, 772, 786, 818, 858, 903, 915, 922, 940, 970, 996]}, "dispersion_cm-1": {"(ζ, 0, 0)": {"ζ = 0": [-395, 0, 0, 0, 61, 74, 86, 86, 96, 97, 108, 113, 126, 130, 131, 141, 150, 160, 160, 178, 186, 195, 198, 217, 221, 224, 226, 229, 235, 240, 241, 245, 252, 256, 257, 257, 260, 261, 266, 269, 270, 275, 278, 278, 286, 288, 290, 297, 300, 304, 307, 318, 327, 331, 349, 351, 352, 371, 382, 401, 420, 425, 427, 440, 458, 462, 470, 480, 488, 501, 508, 518, 545, 549, 556, 622, 636, 642, 675, 692, 708, 752, 803, 826, 881, 912, 961, 1000, 1004, 1038], "ζ = 1/2*": [-395, 31, 42, 68, 71, 78, 82, 94, 94, 102, 112, 114, 119, 126, 140, 145, 147, 159, 169, 174, 190, 197, 198, 208, 214, 216, 220, 226, 227, 233, 241, 242, 247, 252, 254, 258, 260, 261, 265, 268, 268, 277, 278, 282, 287, 288, 296, 300, 303, 307, 312, 321, 326, 337, 351, 352, 354, 375, 384, 401, 416, 424, 425, 442, 457, 458, 467, 478, 487, 496, 508, 513, 544, 549, 556, 632, 636, 642, 675, 693, 715, 751, 799, 834, 877, 917, 957, 997, 1013, 1037], "ζ = 5/6*": [-395, 49, 65, 67, 77, 79, 90, 91, 97, 113, 116, 124, 125, 127, 143, 151, 152, 157, 169, 171, 184, 195, 198, 199, 206, 212, 216, 221, 227, 227, 238, 240, 243, 252, 254, 259, 261, 263, 267, 267, 270, 277, 277, 283, 287, 290, 298, 300, 304, 309, 313, 322, 330, 339, 352, 355, 366, 379, 386, 396, 408, 425, 428, 439, 454, 458, 465, 474, 484, 494, 508, 511, 544, 549, 556, 636, 639, 642, 675, 695, 718, 749, 795, 846, 869, 922, 951, 996, 1020, 1034], "ζ = 1": [-395, 55, 60, 73, 79, 79, 89, 89, 96, 113, 121, 124, 125, 138, 139, 150, 153, 156, 168, 171, 182, 194, 196, 199, 207, 210, 216, 221, 225, 227, 237, 239, 243, 252, 254, 260, 261, 262, 267, 267, 271, 277, 277, 283, 287, 290, 298, 300, 306, 309, 313, 322, 330, 338, 352, 356, 372, 378, 387, 392, 407, 425, 431, 435, 454, 458, 464, 473, 484, 494, 508, 511, 544, 549, 556, 636, 640, 642, 675, 695, 719, 749, 795, 849, 867, 923, 949, 996, 1022, 1033]}, "(0, ζ, 0)": {"ζ = 0": [-320, 0, 0, 0, 64, 74, 86, 86, 96, 97, 108, 113, 126, 130, 131, 141, 150, 160, 161, 184, 186, 192, 201, 217, 221, 221, 224, 226, 231, 237, 242, 252, 256, 257, 257, 259, 259, 261, 267, 269, 270, 275, 278, 284, 286, 287, 291, 296, 300, 305, 311, 320, 328, 332, 333, 350, 353, 355, 373, 383, 409, 424, 432, 440, 458, 462, 476, 482, 485, 501, 505, 518, 541, 556, 617, 629, 641, 666, 674, 707, 749, 791, 813, 839, 862, 885, 924, 967, 1003, 1038], "ζ = 1/2*": [75, 86, 104, 105, 109, 116, 124, 127, 129, 134, 139, 148, 152, 159, 168, 172, 175, 187, 195, 200, 203, 210, 221, 228, 230, 234, 241, 250, 254, 261, 270, 276, 288, 296, 302, 304, 307, 311, 316, 325, 326, 333, 335, 339, 345, 349, 352, 356, 363, 364, 369, 373, 380, 382, 384, 394, 395, 398, 402, 409, 411, 421, 423, 427, 431, 443, 445, 463, 491, 543, 557, 572, 615, 616, 624, 647, 666, 700, 744, 760, 770, 791, 813, 863, 890, 911, 929, 946, 968, 996], "ζ = 1": [-395, 55, 60, 73, 79, 79, 89, 89, 96, 113, 121, 124, 125, 138, 139, 150, 153, 156, 168, 171, 182, 194, 196, 199, 207, 210, 216, 221, 225, 227, 237, 239, 243, 252, 254, 260, 261, 262, 267, 267, 271, 277, 277, 283, 287, 290, 298, 300, 306, 309, 313, 322, 330, 338, 352, 356, 372, 378, 387, 392, 407, 425, 431, 435, 454, 458, 464, 473, 484, 494, 508, 511, 544, 549, 556, 636, 640, 642, 675, 695, 719, 749, 795, 849, 867, 923, 949, 996, 1022, 1033]}, "(0, 0, ζ)": {"ζ = 0": [-395, 0, 0, 0, 61, 74, 86, 86, 96, 100, 108, 113, 126, 130, 131, 141, 150, 160, 161, 178, 187, 198, 217, 218, 221, 222, 226, 227, 234, 240, 241, 249, 252, 257, 257, 258, 260, 261, 267, 269, 269, 273, 278, 283, 286, 288, 295, 300, 300, 305, 309, 319, 328, 333, 350, 352, 352, 372, 381, 407, 411, 425, 425, 444, 458, 458, 464, 478, 485, 502, 508, 508, 536, 549, 556, 620, 636, 642, 669, 675, 745, 749, 791, 816, 885, 923, 967, 1003, 1006, 1038], "ζ = 1/4*": [-395, 27, 27, 58, 63, 68, 74, 75, 98, 105, 107, 115, 116, 131, 135, 138, 156, 159, 173, 175, 189, 198, 201, 216, 216, 222, 224, 230, 231, 236, 244, 247, 253, 255, 255, 260, 261, 262, 267, 268, 269, 274, 275, 281, 289, 291, 295, 297, 300, 303, 311, 318, 329, 334, 350, 352, 353, 373, 380, 407, 410, 424, 428, 444, 457, 458, 465, 480, 483, 502, 508, 519, 535, 549, 556, 616, 636, 642, 668, 675, 745, 749, 789, 809, 888, 928, 963, 1003, 1006, 1038], "ζ = 3/8*": [-395, 38, 39, 54, 58, 69, 71, 90, 92, 106, 106, 114, 120, 130, 136, 137, 158, 163, 173, 173, 189, 194, 199, 214, 214, 219, 225, 229, 233, 235, 244, 246, 251, 255, 257, 261, 261, 262, 265, 267, 269, 272, 274, 279, 290, 292, 294, 298, 300, 304, 312, 318, 328, 335, 349, 352, 353, 374, 379, 406, 410, 424, 431, 442, 455, 458, 467, 481, 483, 503, 508, 524, 536, 549, 556, 613, 636, 642, 666, 675, 746, 749, 787, 805, 889, 930, 961, 1002, 1006, 1038], "ζ = 1/2": [-395, 46, 47, 48, 53, 66, 74, 84, 94, 105, 106, 122, 122, 130, 136, 137, 158, 160, 172, 172, 188, 198, 199, 212, 212, 218, 224, 228, 233, 238, 243, 246, 249, 256, 256, 261, 262, 262, 264, 267, 268, 271, 274, 279, 290, 292, 293, 299, 300, 304, 312, 318, 327, 336, 349, 352, 354, 374, 379, 406, 410, 424, 433, 441, 455, 458, 468, 480, 483, 503, 508, 525, 538, 549, 556, 612, 636, 642, 664, 675, 747, 748, 786, 804, 890, 932, 959, 1002, 1006, 1038]}}, "density_of_states": {"bin_width_cm-1": 100, "percent_of_modes": [4, 18, 22, 21, 11, 4, 6, 4, 3, 4, 1], "percent_imaginary": 0.4}, "mean_frequency_cm-1": null, "zero_point_energy_meV_per_atom": null, "vibrational_entropy_J_per_K_mol_atoms": null, "isochoric_heat_capacity_J_per_K_mol_atoms": null}, "measured": ["Measured on TiNb2O7 (monoclinic Wadsley-Roth, C2/m): highest zone-centre phonon 998.1 cm⁻¹ (powder, nanostructure, Raman spectroscopy)."], "ground_state": {"method": "r²SCAN", "program": "our DFT code", "energy_above_hull_meV_per_atom": 24, "magnetic_order": "none"}, "notes_on_the_results": {"notes": ["There are imaginary modes at 4 of the 6 wavevectors that were calculated. The lowest calculated mode is 395i cm⁻¹ at the zone-boundary point q = (1, 0, 0). It has 53% of its kinetic energy on Ti and 47% on O, and moves the atoms mostly along b. O moves furthest. So the crystal would distort at 0 K.", "The optical frequencies at Γ are without the shift of the longitudinal modes, which takes none above the highest.", "The sums over the modes don't count as values, since they need every mode to be real. With every imaginary mode, which is 0.4% of all, taken as a real one of the same size, the sums over the zone give a mean frequency of 380 cm⁻¹, a zero-point energy of 70.7 meV per atom, and at 298 K an entropy of 18.5 and a heat capacity of 18.7 J/(K·mol of atoms).", "The remaining notes are on the crystal's structure and ground state.", "Another structure of this formula, one from the Materials Project in space group P1, lies 19 meV per atom below the crystal."]}, "run_times": {"this_property": ["Our DFT code, r²SCAN single point, 481 runs: from 24 s (30 atoms, 96 k-points) to 3.0 min (60 atoms, 48 k-points) on 16 vCPUs (Intel Xeon), summing to 12 h.", "Our DFT code, r²SCAN DFPT permittivity and Born charges with their ground state (30 atoms, 48 k-points, further k-points of its own for the field's response): 53 s on 16 vCPUs (AMD EPYC).", "phonopy, phonon spectrum and thermal properties from given force constants (30 atoms): 41 s on 4 vCPUs (Intel Xeon).", "phonopy, phonon density of states from given force constants (30 atoms): 13 s on 4 vCPUs (Intel Xeon).", "phonopy, phonon dispersion from given force constants (30 atoms): 2 s on 4 vCPUs (Intel Xeon).", "Together these used 189 vCPU-hours."]}}